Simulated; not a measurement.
{"formula": "TiFeSn", "space_group": "Pnma", "property": "Mössbauer parameters", "of": {"nucleus": "119Sn"}, "method": {"name": "r²SCAN", "program": "dft", "known_error": "In our tests its isomer shifts missed 27 measured ones by 0.12 mm/s on average, and its splittings were typically a quarter off, and too large for tin(II)."}, "notes": ["The parameters are for atoms at rest. Velocities are for the γ ray of 23.87 keV. The splitting has the sign of eQVzz, for the excited level's tabulated quadrupole moment Q of −132 mb (Stone, IAEA, INDC(NDS)-0833, 2021).", "The hyperfine field rests on the calculated magnetic order, leaves out its orbital and dipolar parts, and isn't given as a value. At Sb in Pd₂MnSb it was 15% too large (Phys. Rev. C 13, OSTI 7362589).", "The isomer shift is against CaSnO₃ or SnO₂, from the density at the nucleus by a straight line that is fitted to the measured shifts of 27 sites. How well it ranks similar crystals hasn't been tested.", "Spin–orbit coupling is left out, which can move the gradients at and beside Sn. In our tests it moved some heavy elements' by next to nothing, and Bi's in Bi₂Se₃ by over half.", "The gradients are those of the magnetic state, whose order, uneven filling of the orbitals or slight distortion can give a site a gradient or an asymmetry that the structure's symmetry forbids.", "The remaining notes are on the crystal's structure and ground state.", "r²SCAN puts the magnetic metals Cr, Fe and Co too low in energy beside many of their compounds, so one that has been made can seem unstable, most of all where that element is among its competing phases.", "r²SCAN can give a metal moments that are too large, or that the real one lacks, and can choose the wrong order."], "caution": "The crystal's structure or ground state is in some doubt; see the notes after the results.", "structure": {"cell": {"a": 5.892, "b": 4.427, "c": 7.706}, "sites": [["Ti", "4c", 0.0018, 0.25, 0.2666], ["Fe", "4c", 0.1778, 0.25, 0.5772], ["Sn", "4c", 0.2149, 0.25, 0.9162]], "relaxed_in": "r²SCAN", "starting_structure": "a guess, made by putting other elements into a known structure and scaling its cell"}, "values": {"sites": {"Sn": {"isomer_shift_mm_per_s": 1.55, "quadrupole_splitting_mm_per_s": -0.99, "Vzz_1e21_V_per_m2": 11.9, "asymmetry": 0.15, "Vzz_axis": "at 85° to its shortest bond (to Fe)", "contact_hyperfine_field_T": null}}}, "ground_state": {"method": "r²SCAN", "program": "dft", "energy_above_hull_meV_per_atom": 66, "magnetic_order": "antiferromagnetic"}, "notes_on_the_results": {"notes": ["At Sn the calculation gives a contact hyperfine field of size 9.6 T.", "By Löwdin's projections, Sn's valence shell holds 1.42 s and 3.36 p electrons, of which the p orbital along the axis of Vzz holds 1.06 electrons, and the two across it 1.15 each on average. These counts move charge from anions to cations, so they compare only between sites with like neighbours, and to about 0.03 electron. In our tests an imbalance of under 0.2 electron followed the gradient poorly. In a few test crystals an s electron was worth about +3.6 mm/s of shift, and a p electron −0.4.", "The remaining notes are on the crystal's structure and ground state.", "The crystal's relaxation moved far from the starting structure."]}, "run_times": {"this_property": ["r²SCAN single point with electric field gradients, 2 runs (12 atoms, spin-polarised): 53 s (450 k-points) and 1.9 min (960 k-points) on 16 vCPUs (AMD EPYC).", "r²SCAN single point (12 atoms, 450 k-points, spin-polarised): 81 s on 16 vCPUs (AMD EPYC).", "Together these used 67 vCPU-minutes."]}}